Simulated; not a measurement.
{"molecule": "Ir(acac)2", "what": "How bis(acetylacetonato)iridium ionises, takes up an electron and breaks into ions, in the gas", "formula": "C10H14IrO4", "ligands": {"acac": "acetylacetonato"}, "about": "Each species is calculated as one molecule in vacuum, in its lowest form found. Molecules are chosen to fill series, and some have never been made.", "series": ["The ions of M(acac)2, in the gas", "The ions of IrX2, in the gas", "The ions of Ir(acac)ₙ, in the gas", "Ions by the loss of acac from M(acac)2, in the gas", "Ions by the loss of X from IrX2, in the gas", "Ions by the loss of acac from Ir(acac)ₙ, in the gas"], "method": {"program": "PySCF 2.15.1, with density fitting. Our own code converges most of its orbitals, by direct minimisation, moves the atoms, and does some of its sums in a faster order.", "structures": "Relaxed in ωB97X-D3(BJ) and def2-TZVP (def2-SVP on C and H past 12 atoms), with core potentials beyond Kr, and with diffuse s and p functions for an anion. Differences of its forces gave the harmonic vibrations. Hirshfeld's charges and spins rest on spherical, spin-restricted Hartree–Fock atoms in their ground configurations, with fractional fillings.", "search": "A neutral's shapes, conformers and spins were searched with the learned potential OrbMol-v2, and then with DFT. Each ion was relaxed in its likely spins, first in def2-SVP, from the neutral's structure, from forms that the potential proposed and, with up to 8 atoms, from stretched and bent ones. It's the lowest form that any start reached, even if its bonds changed. Other isomers weren't searched for, and may lie lower.", "energies": "Differences of single points on those structures, with all electrons and scalar relativity (X2C), in x2c-TZVPPall with diffuse s, p and d functions (on H, x2c-TZVPall with a diffuse s). Each electronic state is the lowest found in ωB97X-D3(BJ), and the other methods start from it. Open shells are unrestricted, and so is a singlet where that was found to lower it. The main method is ωB97M-V, whose VV10 term is added after convergence, and B2GP-PLYP is a double hybrid. Each species has the spin that is lowest in ωB97M-V, unless all three other functionals put another lower. PBE0, and r²SCAN more so, tend to spread a hole or an extra electron too widely, which makes such ions too stable. An anion counts only if it holds its electron, in ωB97M-V and at its own structure, since the energy of one that doesn't depends on the basis.", "shared_terms": "Every method's value includes the same spin–orbit shift, from two-component X2C with Boettger's screening, in a split-valence basis, with 30% exact and 70% non-collinear Slater exchange, whose spin part is scaled where a transition metal's spin would otherwise change. In tests that scaling itself lowered a state by up to 0.14 eV (2% of an ionisation energy), and which states had it isn't recorded. The shift can also miss much of a degenerate level's lowering, which matters most in small radicals of heavy metals. Adiabatic values and thresholds are for 0 K, with the same unscaled zero-point energies. Vertical ones have none. An affinity is positive where the anion lies below the neutral.", "neutrals_whose_search_was_refined_in_PBE0-D3(BJ)_in_dft": ["Ir(acac)2", "Ir(acac)", "acac"]}, "checks_against_measurements": ["On 24 measured vertical ionisation energies of transition metals' compounds (d⁰ and d¹⁰ halides and oxides, metallocenes and two carbonyls), ωB97M-V is off by a mean of 0.22 eV (2.3%), which passes the limit of 5% that was set beforehand, as do its trends. It had no case like this one, so this counts as unchecked.", "On 23 measured adiabatic ionisation energies of transition metals' compounds (small oxides, carbonyls, Cp compounds and three monofluorides), ωB97M-V is off by a mean of 0.22 eV (2.9%), which passes the limit of 5% that was set beforehand, as do its trends. It had no case like this one, so this counts as unchecked.", "On 36 measured adiabatic electron affinities of transition metals' compounds (mostly oxides and carbonyls, with only two halides), ωB97M-V is off by a mean of 0.20 eV (9.8%), which passes the limit of 12% that was set beforehand, as do its trends. It had no case like this one, so this counts as unchecked.", "On 14 measured vertical detachment energies (two thirds of them of metal halides' closed-shell anions), ωB97M-V is off by a mean of 0.13 eV (2.7%), but that is too few to judge. It gave no value for 1 more. Its mean signed error is -2.0%, and its largest is 0.22 eV. Its differences between related molecules are 17% off, and 5 of the 5 that are clearly not zero have the right sign. The other methods' mean errors are PBE0-D3(BJ) 11.1% on 14, r²SCAN-D4 15.0% on 14, B2GP-PLYP-D3(BJ) 5.4% on 14, CCSD(T) 1.2% on 14.", "On 16 measured thresholds of dissociative ionisation (of halomethanes, three hydrides and three carbonyls), ωB97M-V is off by a mean of 0.25 eV (2.1%), which passes the limit of 3% that was set beforehand, as do its trends. It had no case like this one, so this counts as unchecked.", "Vertical affinities and the other thresholds have no check of their own."], "check_of_the_search": "120 of these molecules, of up to 25 atoms, were drawn at random and calculated again from other starts, with twice the search. Of 63 main-group ones, 59 kept their ionisation energies and adiabatic affinity within 0.05 eV (about 0.5% of an ionisation energy), and in 1 a value changed by over 0.2 eV or only one search found the ion. Of 57 with a transition metal, 54 kept their ionisation energies and adiabatic affinity within 0.05 eV (about 0.5% of an ionisation energy), and in none a value changed by over 0.2 eV or only one search found the ion.", "check_in_a_second_code": "Psi4 1.11 repeated ωB97M-V's single points for 56 small molecules drawn at random, from its own first guess and with no search for the electronic state. Of 99 adiabatic ionisation energies and affinities, 88 agree within 0.02 eV (about 0.2% of an ionisation energy, or 1% of an affinity), and 9 differ by over 0.1 eV. In 8 of those Psi4's total energies are the higher, as they would be if it stopped in a higher state. The median difference is 0.3 meV. ", "doubts": ["Some of these results are doubtful; see the notes after them."], "ionisation": {"vertical_ionisation_energy": {"eV": {"ωB97M-V": 6.98, "PBE0-D3(BJ)": 6.93, "r²SCAN-D4": 6.76, "B2GP-PLYP-D3(BJ)": 7.09}, "agreement": "They agree on its sign, and span 0.33 eV (5% of ωB97M-V's).", "of_which_eV": {"spin–orbit": -0.17}}, "adiabatic_ionisation_energy": {"eV": {"ωB97M-V": 6.85, "PBE0-D3(BJ)": 6.74, "r²SCAN-D4": 6.55, "B2GP-PLYP-D3(BJ)": 6.95}, "agreement": "They agree on its sign, and span 0.40 eV (6% of ωB97M-V's).", "of_which_eV": {"zero-point": -0.01, "spin–orbit": -0.18}}, "the_ion's_relaxation_from_the_neutral's_structure_in_ωB97M-V_eV": -0.11, "the_orbital_that_is_emptied_in_ωB97M-V": {"percent_on": {"Ir 5d": 82, "C 2p": 14}, "rms_radius_Å": 1.6, "without_that_electron_it_is_a": "triplet"}}, "attachment": {"vertical_electron_affinity": {"eV": {"ωB97M-V": 0.87, "PBE0-D3(BJ)": 1.02, "r²SCAN-D4": 1.1, "B2GP-PLYP-D3(BJ)": 1.31}, "agreement": "They agree on its sign, and span 0.44 eV (51% of ωB97M-V's).", "of_which_eV": {"spin–orbit": -0.21}}, "adiabatic_electron_affinity": {"eV": {"ωB97M-V": 0.97, "PBE0-D3(BJ)": 1.05, "r²SCAN-D4": 1.12, "B2GP-PLYP-D3(BJ)": 1.3}, "agreement": "They agree on its sign, and span 0.33 eV (34% of ωB97M-V's).", "of_which_eV": {"zero-point": 0.05, "spin–orbit": -0.22}}, "anion's_vertical_detachment_energy": {"eV": {"ωB97M-V": 1.02, "PBE0-D3(BJ)": 1.15, "r²SCAN-D4": 1.22, "B2GP-PLYP-D3(BJ)": 1.4}, "agreement": "They agree on its sign, and span 0.38 eV (37% of ωB97M-V's).", "of_which_eV": {"spin–orbit": -0.24}}, "the_ion's_relaxation_from_the_neutral's_structure_in_ωB97M-V_eV": -0.06, "the_extra_electron's_orbital_in_the_relaxed_anion_in_ωB97M-V": {"percent_on": {"Ir 5d": 88, "O 2p": 7, "C 2p": 4}, "rms_radius_Å": 1.4, "without_that_electron_it_is_a": "doublet"}}, "breaking": {"a_threshold_is": "The least energy that an electron has to bring, for two parts at rest in their lowest forms. An ion can appear later than that, since no barrier or rate of breaking is calculated, and attachment happens only at the molecule's resonances, which aren't calculated either. A negative threshold means that the step gives out energy. To break a bond into neutrals or an ion pair, an electron usually has to excite the molecule first, which can take several eV more than the energy given. Only the breaks that are listed were calculated, and another, such as one within a ligand or the loss of H2 or HX, may need less.", "breaks": [{"parts": [{"species": "Ir(acac)", "name": "(acetylacetonato)iridium", "spins": {"Ir(acac)": "singlet", "Ir(acac)⁺": "doublet", "Ir(acac)⁻": "quartet"}, "in_ωB97M-V_eV": {"adiabatic ionisation energy": 6.74, "adiabatic electron affinity": 0.72}}, {"species": "acac", "name": "the neutral radical of the acetylacetonato ligand", "spins": {"acac": "doublet", "acac⁺": "singlet", "acac⁻": "singlet"}, "in_ωB97M-V_eV": {"adiabatic ionisation energy, to acac⁺ (rearranged)": 8.28, "adiabatic electron affinity": 2.71}, "notes": ["acac⁺ has 1 new O–C contact at a bonding distance (1.54 Å).", "In the search's def2-SVP, the lowest form with the neutral's bonds is a triplet 1.3 eV higher, which may not be a minimum."]}], "thresholds": [{"bond dissociation energy at 0 K": "Ir(acac)2 → Ir(acac) + acac", "eV": {"ωB97M-V": 5.04, "PBE0-D3(BJ)": 5.03, "r²SCAN-D4": 5.14, "B2GP-PLYP-D3(BJ)": 5.14}, "agreement": "They agree on its sign, and span 0.11 eV (2% of ωB97M-V's).", "of_which_eV": {"zero-point": -0.13, "spin–orbit": 0.09}}, {"dissociative ionisation": "e⁻ + Ir(acac)2 → Ir(acac)⁺ + acac + 2 e⁻", "eV": {"ωB97M-V": 11.79, "PBE0-D3(BJ)": 11.81, "r²SCAN-D4": 12.0, "B2GP-PLYP-D3(BJ)": 12.08}, "agreement": "They agree on its sign, and span 0.29 eV (2% of ωB97M-V's).", "of_which_eV": {"zero-point": -0.13, "spin–orbit": -0.09}, "dissociation_energy_of_Ir(acac)2⁺_into_these_in_ωB97M-V_eV": 4.93}, {"dissociative ionisation": "e⁻ + Ir(acac)2 → Ir(acac) + acac⁺ (rearranged) + 2 e⁻", "eV": {"ωB97M-V": 13.33, "PBE0-D3(BJ)": 13.4, "r²SCAN-D4": 13.56, "B2GP-PLYP-D3(BJ)": 13.45}, "agreement": "They agree on its sign, and span 0.23 eV (2% of ωB97M-V's).", "of_which_eV": {"zero-point": -0.1, "spin–orbit": 0.09}, "dissociation_energy_of_Ir(acac)2⁺_into_these_in_ωB97M-V_eV": 6.47}, {"dissociative attachment": "e⁻ + Ir(acac)2 → Ir(acac)⁻ + acac", "eV": {"ωB97M-V": 4.32, "PBE0-D3(BJ)": 4.36, "r²SCAN-D4": 4.41, "B2GP-PLYP-D3(BJ)": 4.51}, "agreement": "They agree on its sign, and span 0.19 eV (4% of ωB97M-V's).", "of_which_eV": {"zero-point": -0.22, "spin–orbit": 0.03}, "dissociation_energy_of_Ir(acac)2⁻_into_these_in_ωB97M-V_eV": 5.29}, {"dissociative attachment": "e⁻ + Ir(acac)2 → Ir(acac) + acac⁻", "eV": {"ωB97M-V": 2.33, "PBE0-D3(BJ)": 2.34, "r²SCAN-D4": 2.44, "B2GP-PLYP-D3(BJ)": 2.33}, "agreement": "They agree on its sign, and span 0.11 eV (5% of ωB97M-V's).", "of_which_eV": {"zero-point": -0.12, "spin–orbit": 0.09}, "dissociation_energy_of_Ir(acac)2⁻_into_these_in_ωB97M-V_eV": 3.3}, {"ion pair": "e⁻ + Ir(acac)2 → Ir(acac)⁺ + acac⁻ + e⁻", "eV": {"ωB97M-V": 9.07, "PBE0-D3(BJ)": 9.12, "r²SCAN-D4": 9.29, "B2GP-PLYP-D3(BJ)": 9.27}, "agreement": "They agree on its sign, and span 0.22 eV (2% of ωB97M-V's).", "of_which_eV": {"zero-point": -0.12, "spin–orbit": -0.09}}]}], "notes": ["In ωB97M-V the lowest dissociative ionisation here is e⁻ + Ir(acac)2 → Ir(acac)⁺ + acac + 2 e⁻, at 11.79 eV. It's the lowest in the other methods too.", "In ωB97M-V the lowest dissociative attachment here is e⁻ + Ir(acac)2 → Ir(acac) + acac⁻, at 2.33 eV. It's the lowest in the other methods too."]}, "structures": [{"species": "Ir(acac)2", "spin": "doublet", "⟨S²⟩_in_ωB97M-V": 0.75, "in_ωB97X-D3(BJ)": {"parts": [{"part": "Ir", "count": 1, "Hirshfeld_charge_e": 0.19, "Hirshfeld_spin": 0.85}, {"part": "acac", "count": 2, "distances_Å": {"Ir–O": [1.984, 1.984]}, "Hirshfeld_charge_e": -0.1, "Hirshfeld_spin": 0.07}], "angles_degrees": {"O–Ir–O": [87, 93, 180]}, "zero_point_energy_eV": 6.216, "atoms_Å": "Ir 0.000 0.000 0.000; C -1.764 -1.535 3.568; C -0.716 -1.271 2.516; O -1.120 -0.543 1.545; C 0.573 -1.809 2.658; C 1.637 -1.639 1.758; C 2.973 -2.280 2.040; O 1.597 -0.968 0.671; H -1.386 -2.163 4.385; H -2.629 -2.028 3.098; H -2.116 -0.575 3.975; H 0.764 -2.413 3.545; H 3.745 -1.497 2.084; H 2.974 -2.847 2.980; H 3.234 -2.950 1.207; C -2.973 2.281 -2.040; C -1.637 1.640 -1.758; O -1.597 0.969 -0.670; C -0.573 1.810 -2.657; C 0.716 1.271 -2.516; C 1.764 1.536 -3.567; O 1.120 0.544 -1.545; H -2.974 2.847 -2.980; H -3.233 2.952 -1.207; H -3.745 1.498 -2.083; H -0.764 2.413 -3.545; H 2.115 0.576 -3.975; H 2.630 2.028 -3.097; H 1.387 2.165 -4.384"}}, {"species": "Ir(acac)2⁺", "spin": "triplet", "⟨S²⟩_in_ωB97M-V": 2.01, "spins_relaxed": ["singlet", "triplet"], "electronic_energies_of_other_low_spins_over_this_one_eV": {"singlet": {"ωB97M-V": 0.19, "PBE0-D3(BJ)": 0.17, "r²SCAN-D4": 0.09, "B2GP-PLYP-D3(BJ)": 0.2, "note": "This is a mixture of spins (⟨S²⟩ is 0.82 in ωB97M-V), so the pure singlet's gap may differ much. It's probably about twice as large."}}, "starts_relaxed": {"by the learned potential": 48, "by DFT": 5}, "in_ωB97X-D3(BJ)": {"parts": [{"part": "Ir", "count": 1, "Hirshfeld_charge_e": 0.52, "Hirshfeld_spin": 1.54}, {"part": "acac", "count": 2, "distances_Å": {"Ir–O": [1.951, 1.951]}, "Hirshfeld_charge_e": 0.25, "Hirshfeld_spin": 0.23}], "angles_degrees": {"O–Ir–O": [87, 93, 180]}, "zero_point_energy_eV": 6.209, "atoms_Å": "Ir 0.000 0.000 0.000; C -3.021 -2.871 -0.780; C -1.822 -2.016 -1.038; O -1.495 -1.254 -0.038; C -1.144 -2.065 -2.261; C -0.016 -1.309 -2.598; C 0.635 -1.441 -3.936; O 0.561 -0.449 -1.814; H -3.272 -3.505 -1.638; H -3.875 -2.220 -0.535; H -2.828 -3.498 0.104; H -1.526 -2.752 -3.015; H 0.123 -2.168 -4.578; H 0.647 -0.454 -4.425; H 1.684 -1.743 -3.793; C -0.632 1.438 3.938; C 0.017 1.308 2.598; O -0.560 0.448 1.815; C 1.146 2.064 2.262; C 1.824 2.014 1.040; C 3.025 2.866 0.783; O 1.495 1.253 0.039; H -1.684 1.734 3.797; H -0.637 0.452 4.428; H -0.124 2.168 4.578; H 1.529 2.749 3.017; H 3.282 3.494 1.645; H 3.875 2.215 0.528; H 2.829 3.501 -0.095"}}, {"species": "Ir(acac)2⁻", "spin": "singlet", "spins_relaxed": ["singlet", "triplet", "quintet"], "starts_relaxed": {"by the learned potential": 28, "by DFT": 4}, "in_ωB97X-D3(BJ)": {"parts": [{"part": "Ir", "count": 1, "Hirshfeld_charge_e": -0.07}, {"part": "acac", "count": 2, "distances_Å": {"Ir–O": [2.019, 2.019]}, "Hirshfeld_charge_e": -0.46}], "angles_degrees": {"O–Ir–O": [85, 95, 180]}, "zero_point_energy_eV": 6.171, "atoms_Å": "Ir 0.000 0.000 0.000; C -1.754 -1.548 3.597; C -0.728 -1.259 2.514; O -1.154 -0.536 1.568; C 0.571 -1.802 2.645; C 1.646 -1.642 1.742; C 2.974 -2.308 2.059; O 1.635 -0.984 0.661; H -1.350 -2.177 4.404; H -2.625 -2.053 3.148; H -2.110 -0.597 4.025; H 0.763 -2.406 3.534; H 3.762 -1.540 2.120; H 2.948 -2.872 3.003; H 3.245 -2.991 1.238; C -2.975 2.305 -2.060; C -1.647 1.640 -1.743; O -1.635 0.984 -0.661; C -0.571 1.801 -2.645; C 0.728 1.259 -2.514; C 1.754 1.548 -3.597; O 1.154 0.537 -1.567; H -2.948 2.874 -3.002; H -3.249 2.984 -1.237; H -3.761 1.536 -2.127; H -0.763 2.405 -3.535; H 2.112 0.597 -4.023; H 2.624 2.055 -3.149; H 1.349 2.175 -4.405"}}], "notes_on_the_results": {"doubts": ["In PBE0-D3(BJ) and r²SCAN-D4, Ir(acac)2⁺ slid away from the electronic state that it started in.", "The doublet of Ir(acac)⁻ lies too close to its quartet to be sure of its spin.", "In r²SCAN-D4, Ir(acac)2⁺ at the neutral's structure slid away from the electronic state that it started in."]}, "run_times": ["ωB97X-D3(BJ) relaxations of a neutral species, with its vibrations, and its single points in four functionals and with spin–orbit coupling, and its ions at that structure, its Hartree–Fock orbitals and its dipole in small fields, in PySCF (29 atoms): 5,769 s on 16 vCPUs (AMD EPYC).", "search over the ions' shapes, conformers and spins, with the learned potential OrbMol-v2, 3 runs (14 to 29 atoms): 81 to 318 s each on 4 vCPUs (AMD EPYC).", "ωB97X-D3(BJ) relaxations of a cation, with its vibrations, and its single points in four functionals and with spin–orbit coupling, in PySCF (29 atoms): 8,826 s on 16 vCPUs (Intel Xeon).", "ωB97X-D3(BJ) relaxations of an anion, with its vibrations, and its single points in four functionals and with spin–orbit coupling, in PySCF (29 atoms): 3,683 s on 16 vCPUs (AMD EPYC).", "ωB97X-D3(BJ) relaxations of a neutral species, with its vibrations, and its single points in four functionals and with spin–orbit coupling, and its ions at that structure, its Hartree–Fock orbitals and its dipole in small fields, in PySCF, 2 runs (14 to 15 atoms): 653 to 1,564 s each on 8 vCPUs (AMD EPYC).", "ωB97X-D3(BJ) relaxations of a cation, with its vibrations, and its single points in four functionals and with spin–orbit coupling, in PySCF, 2 runs (14 to 15 atoms): 431 to 1,464 s each on 8 vCPUs (AMD EPYC).", "ωB97X-D3(BJ) relaxations of an anion, with its vibrations, and its single points in four functionals and with spin–orbit coupling, in PySCF, 2 runs (14 to 15 atoms): 517 to 3,616 s each on 8 vCPUs (AMD EPYC, Intel Xeon)."]}